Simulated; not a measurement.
{"formula": "Sr2MgAg3Zn4", "space_group": "P-4m2", "property": "orbital make-up of the electronic states", "method": {"name": "r²SCAN, with Löwdin's projections of the states", "program": "our DFT code", "known_error": "In our tests on 61 crystals, our DFT code and VASP agreed within 0.05 eV on a centre and 1 point on a share nine times in ten, but another choice of orbitals often changes a share by 10 to 60% of itself, and typically moves a centre by 0.1 eV, or by 0.3 for an early metal's d and 0.7 for a metal's p."}, "notes": ["Our DFT code projects the states on free atoms' orbitals, made orthogonal by Löwdin's method, and our own script averages over energy, so counts and shares are approximate.", "A shell's centre is the mean energy of the middle 80% of its filled states, over all its element's atoms, and its marks are the means around their 10% and 90% points. Its count includes its share of the bonds, so a formally empty shell has one too.", "In our tests against measurement (in arXiv:1505.05245 and arXiv:2007.11150), r²SCAN put the d states of Zn and Cd 1.6 to 3.2 eV too high.", "Energies are from the Fermi level, and states are counted down to −12 eV, or −17 for Zn 3d. A shell may have gaps between its marks, so its centre is a mean and needn't be a level. Weight in a distant band can pull a mark far out, and the centre too.", "Densities of states are of both spins, and are converged to about 5%, except beside narrow peaks and in dips. Those at the Fermi level are averaged over about 0.1 eV, so beside a steep edge they take in its tail.", "The empty d shell of Sr is projected on for the shares, and not for the counts.", "The d shell of Sr is wide enough to take in part of the neighbours' states, so its weight at the Fermi level can be too high."], "caution": "Some of these results are doubtful; see the notes after them.", "structure": {"cell": {"a": 4.342, "c": 11.691}, "sites": [["Sr", "2g", 0, 0.5, 0.2585], ["Mg", "1a", 0, 0, 0], ["Ag", "1b", 0.5, 0.5, 0], ["Ag", "2g", 0, 0.5, 0.63], ["Zn", "1c", 0.5, 0.5, 0.5], ["Zn", "1d", 0, 0, 0.5], ["Zn", "2g", 0, 0.5, 0.856]], "relaxed_in": "r²SCAN", "starting_structure": "a calculated one from the Alexandria database"}, "values": {"filled_shells": {"Ag 4d": {"electrons_per_atom": 9.9, "centre_eV": -5.16, "lower_mark_eV": -6.1, "upper_mark_eV": -4.5}, "Zn 3d": {"electrons_per_atom": 10.0, "centre_eV": -7.47, "lower_mark_eV": -7.7, "upper_mark_eV": -7.2}}, "states_at_the_fermi_level_per_eV_per_atom": 0.56, "mean_states_per_eV_per_atom_in_ranges_from_the_fermi_level": {"−1.5 to 0 eV": 0.37, "−0.3 to 0 eV": 0.48, "0 to 0.3 eV": 0.51, "0 to 1.5 eV": 0.48}, "shares_at_the_fermi_level_percent": {"Sr 4d": 36, "Ag 4d": 2, "the rest": 61}, "states_at_the_fermi_level_per_eV_per_atom_of_its_element": {"Sr 4d": 1.01, "Ag 4d": 0.04, "Zn 3d": 0.006}}, "ground_state": {"method": "r²SCAN", "program": "our DFT code", "energy_above_hull_meV_per_atom": 65, "magnetic_order": "none"}, "notes_on_the_results": {"notes": ["Within 1.5 eV of the Fermi level the density of states, per eV and atom and averaged over about 0.1 eV, is highest (0.56) at the Fermi level. Within 1.5 eV of the Fermi level it is lowest (0.21) at the lower end of that range.", "The rest of the states lies in shells that aren't named, such as most elements' outer s, or in no orbital, as between the atoms. At the Fermi level it is so large that the named shells are a poor description. Most metals' empty p shells aren't projected on, so their neighbours' counts and shares take in part of that weight."]}, "run_times": {"this_property": ["Our DFT code, r²SCAN single point with density of states, 2 runs (10 atoms, 192 k-points, 1,350-point k-mesh for the density of states): 29 to 33 s each on 16 vCPUs (AMD EPYC).", "Of these, the runs added for the analysis of the shells (methods run: r²SCAN) used 8.8 vCPU-minutes.", "Of these, the runs added for the analysis of the Fermi level (methods run: r²SCAN) used 7.7 vCPU-minutes.", "A calculation may also rest on runs that weren't added for it."]}}